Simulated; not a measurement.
{"formula": "KLiWF6", "space_group": "C2/c", "property": "Bader charges", "method": {"name": "r²SCAN+U (U = 3 eV on W), with Bader's analysis of the density", "program": "our DFT code", "known_error": "In our tests on over 100 crystals, our DFT code's and VASP's mean charges of an element differed by 0.01 e in the median, and by about 0.3 e at most, in perchlorates, where our DFT code's match a calculation with all the electrons."}, "notes": ["A Bader charge is not an oxidation state: in a salt it's usually smaller, and in an alloy it also counts how the atoms share the space.", "Our own script averages the atoms' charges, and gives any maximum of the density on a bond between two like atoms of a non-metal or metalloid to those atoms.", "The values leave out spin–orbit coupling.", "The remaining notes are on the crystal's structure and ground state.", "The gap in r²SCAN+U may be too narrow, but a U on Mo or W can also open a gap in a crystal that is really a metal.", "The magnetic orders were compared without spin–orbit coupling, which is strong on W, and can change which is lowest.", "r²SCAN+U can choose the wrong magnetic order, or give one to a crystal that really has none.", "With a U, an order of the d orbitals can distort a crystal far more than it really does."], "caution": "The crystal's structure or ground state is in some doubt; see the notes after the results.", "structure": {"cell": {"a": 5.464, "b": 9.054, "c": 11.376, "beta": 90.94}, "sites": [["K", "4a", 0, 0, 0], ["Li", "4e", 0, 0.3215, 0.25], ["W", "4e", 0, 0.6643, 0.25], ["F", "8f", 0.137, 0.4981, 0.342], ["F", "8f", 0.1831, 0.1954, 0.8478], ["F", "8f", 0.1888, 0.1757, 0.3426]], "relaxed_in": "r²SCAN+U (U = 3 eV on W)", "starting_structure": "a calculated one from the Alexandria database"}, "values": {"mean_charges_e": {"K": 0.92, "Li": 0.92, "W": 2.73, "F": -0.76}, "mean_basin_volumes_Å3": {"K": 20.4, "Li": 3.0, "W": 11.6, "F": 16.3}}, "ground_state": {"method": "r²SCAN+U", "program": "our DFT code", "energy_above_hull_meV_per_atom": 19, "magnetic_order": "ferromagnetic", "kind_of_order_is_decided_in_this_method": false}, "notes_on_the_results": {"notes": ["The basins leave out 6% of the cell, where the density is under 0.001 electrons per bohr³.", "The remaining notes are on the crystal's structure and ground state.", "The crystal's relaxation began in space group P-31c with 18 atoms in the primitive cell, and didn't keep that symmetry.", "The lowest calculated mixture of competing phases rests on the fitted energy of W, with which that metal's compounds are usually off by 0.1 eV for each of its atoms, and seldom by over 0.3. Alloys and other metal-rich compounds of W are left out in r²SCAN+U, and one of them might lower the mixture.", "The magnetic order is undecided, since the lowest states are too close to rank with confidence."]}, "run_times": {"this_property": ["Our DFT code, r²SCAN+U single point with Bader charges (18 atoms, 147 k-points, spin-polarised): 25 s on 16 vCPUs (Intel Xeon)."]}}